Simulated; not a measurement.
{"formula": "Zr4MnZn3", "space_group": "P4/mmm", "property": "optical response and colour of a metal", "method": {"name": "r²SCAN", "program": "dft", "known_error": "In our tests on 21 metals, its reflectance near 633 nm missed the measured one by 4 percentage points in the median, but by 19 to 28 in copper, TiN and AuAl₂, and in an earlier test by 38 in VN."}, "notes": ["The spectrum is that of independent particles, without local fields or spin–orbit coupling. The free electrons' damping isn't calculated, but taken as 0.1 eV. The transitions between bands are smeared by 0.1 eV, and their lifetimes, which would smooth peaks and dips, are left out.", "A reflectance is a flat surface's at normal incidence, and the colour is that of its mirror reflection in daylight. They and ε are means over polarisations. The film is free-standing and has that mean ε, and the sunlight is AM1.5G. The sphere is far smaller than the wavelength, and a value for a range is a mean over photon energy.", "These are the figures of the magnetic order that is given, and can change much with that order. The plasma energy and colour can be far off if the moments are false.", "The lowest plasmon is taken as the first energy at which ε₁ rises through zero with an ε₂ under 2, or under 5 if that zero is sharp. The strongest peak of energy loss can lie far higher. Over 8 eV ε₁ often grazes zero, so the plasmon can be many eV wide, and another zero could have counted. Its energy hasn't been tested against measurement.", "The remaining notes are on the crystal's structure and ground state.", "r²SCAN can give a metal moments that are too large, or that the real one lacks, and can choose the wrong order."], "caution": "The crystal's structure or ground state is in some doubt; see the notes after the results.", "values": {"unscreened_plasma_energy_of_free_electrons_eV": 2.85, "least_unscreened_plasma_energy_over_polarisations_eV": 1.74, "polarisation_of_plasmon_and_onset": "across c", "lowest_plasmon_eV": 15.37, "interband_onset_eV": null, "reflectance_percent": {"450 nm": 50, "550 nm": 51, "633 nm": 52, "650 nm": 52}, "permittivity_at_633_nm": {"ε1": 3.8, "ε2": 22}, "interband_ε2": {"0.5 eV": 46, "0.75 eV": 42, "1 eV": 38, "1.25 eV": 28, "1.5 eV": 22, "2 eV": 21, "3 eV": 16, "5 eV": 7.3}, "colour_CIELAB": {"L*": 77, "a*": 1, "b*": 1, "C*": 1}, "sunlight_absorbed_by_an_opaque_piece_percent": 45, "daylight_through_a_10_nm_film_percent": 23, "width_of_hyperbolic_range_eV": 0.0, "absorption_of_a_small_sphere_in_water_um2_per_um3": {"400 to 700 nm": 13, "700 to 1350 nm": 5.3}, "mean_interband_ε2_from_800_to_2500_nm": 34}, "structure": {"cell": {"a": 3.313, "c": 13.476}, "sites": [["Zr", "2g", 0, 0, 0.1258], ["Zr", "2g", 0, 0, 0.3759], ["Mn", "1c", 0.5, 0.5, 0], ["Zn", "1d", 0.5, 0.5, 0.5], ["Zn", "2h", 0.5, 0.5, 0.2524]], "relaxed_in": "r²SCAN", "starting_structure": "a calculated one from the Alexandria database"}, "ground_state": {"method": "r²SCAN", "program": "dft", "energy_above_hull_meV_per_atom": 39, "magnetic_order": "ferromagnetic", "kind_of_order_is_decided_in_this_method": false}, "notes_on_the_results": {"notes": ["The free electrons' plasma energy is 2.85 eV (3.3 across c and 1.7 along c). The plasmon is given for light polarised across c, where the crystal conducts best. That polarisation's ε₁ first rises through zero at 0.62 eV, but with an ε₂ of 35 that is too damped to count as a plasmon. The lowest zero that is sharp, or has little loss, is the plasmon at 15.37 eV.", "Up to 8 eV, the mean ε₂ of the transitions between bands has a local peak of 7.1 at 7.6 eV. For light polarised across c, the ε₂ of the transitions between bands is already over 1 at 0.3 eV, the lowest energy that is looked at, so no onset is given. A clear window, in which it stays under 1 just above the plasmon, is looked for only where the plasmon lies under 5 eV.", "The absorption of a small sphere of it in water has no strong, clear peak between 0.5 and 5 eV, but rises to 70 μm² per μm³ by 5 eV. The sphere's plasmon needs ε₁ near −3.5 and a small ε₂.", "From 0.3 eV, the lowest energy that is looked at, to 0.62 eV, ε₁ is negative for one polarisation and positive for another, and that is the widest of several such stretches. But to count as hyperbolic it has to be larger in size than ε₂ in both, and no such range is 0.05 eV wide. Within that stretch it comes nearest at 0.33 eV, where ε is −52 + 90i across c and 38 + 66i along c.", "The remaining notes are on the crystal's structure and ground state.", "The magnetic order is undecided, since the lowest states are too close to rank with confidence."]}, "run_times": {"this_property": ["r²SCAN single point with independent-particle optics (8 atoms, 576 k-points, 69 empty bands, k·p interpolation between the k-points, spin-polarised): 34 min on 4 vCPUs (AMD EPYC)."]}}